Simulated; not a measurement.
{"formula": "Bi2AsS", "space_group": "R-3m", "property": "relaxed structure and formation energy", "method": {"name": "r²SCAN+rVV10", "program": "dft", "known_error": "On compounds with a large volume per atom in our tests, it missed measured formation enthalpies by 0.06 eV per atom and volumes by 1.7% on average. Its competing phases and elements may have used any of our builds. Put on one zero, their energies agreed within 0.13 meV per atom in nine of ten, but about one magnetic run in fifty ended in another state."}, "notes": ["DFT took every step of the relaxation. No distortion of lower symmetry was looked for, except any that an order of spins or orbitals brings, so the crystal may be unstable against one.", "The values with spin–orbit coupling rest on a further run, with no atom moved. All the others leave it out. In our tests on four compounds of Pb, formation energies lay 0.12 eV per atom below measured enthalpies on average without the coupling, and 0.03 below with it.", "The hull is built from a list of measured and predicted phases of these elements, in the same method. Most of those were relaxed by a learned potential and then loosely by DFT, which in a few left the potential's cell as it was.", "Without spin–orbit coupling, which lowers free atoms of Tl, Pb, Bi and Po, the cohesive energy is too high.", "The states at the Fermi level are averaged over about 0.1 eV.", "The formation energy is relative to rhombohedral Bi, grey As and orthorhombic S₈.", "Our list of phases has no other structure of this formula, so none was compared."], "caution": "Some of these results are doubtful; see the notes after them.", "structure": {"cell": {"a": 4.014, "c": 22.193}, "sites": [["Bi", "6c", 0, 0, 0.2511], ["As", "3a", 0, 0, 0], ["S", "3b", 0, 0, 0.5]], "relaxed_in": "r²SCAN+rVV10", "before_relaxation": {"source": "a calculated one from the Alexandria database", "space_group": "R-3m", "cell": {"a": 4.047, "c": 22.501}, "sites": [["Bi", "6c", 0, 0, 0.2507], ["As", "3a", 0, 0, 0], ["S", "3b", 0, 0, 0.5]]}}, "values": {"formation_energy_eV_per_atom": -0.082, "energy_above_hull_meV_per_atom": 130, "cohesive_energy_eV_per_atom": 2.89, "band_gap_eV": 0.0, "states_at_fermi_level_per_eV_per_atom": 0.46, "unenhanced_sommerfeld_coefficient_mJ_per_K2_per_mol_of_atoms": 1.09, "density_g_per_cm3": 8.45, "volume_Å3_per_atom": 25.8, "magnetic_order": "none", "formation_energy_with_spin_orbit_eV_per_atom": -0.055, "band_gap_with_spin_orbit_eV": 0.0, "states_at_fermi_level_with_spin_orbit_per_eV_per_atom": 0.4, "dimensions_of_bonding": 3, "is_polar": false, "nearest_neighbours_Å": {"Bi–As": 2.95, "Bi–S": 2.98}, "neighbours": {"Bi": "3 As at 2.95 Å and 3 S at 2.98 Å [BiAs₃S₃ octahedron, angles 85 to 95°]", "As": "6 Bi at 2.95 Å", "S": "6 Bi at 2.98 Å"}, "lowest_mixture_of_other_formulas": [{"formula": "BiAs", "space_group": "R3m", "share_of_atoms": 0.5, "formation_energy_eV_per_atom": -0.046, "structure_is_by_analogy": true}, {"formula": "Bi2S3", "space_group": "Pnma", "share_of_atoms": 0.417, "formation_energy_eV_per_atom": -0.454, "structure_is_from": "the Materials Project"}, {"formula": "Bi", "share_of_atoms": 0.083}], "energy_above_that_mixture_meV_per_atom": 130, "lower_form_from_a_second_start": {"space_group": "R-3m", "cell": {"a": 4.347, "c": 18.876}, "sites": [["Bi", "6c", 0, 0, 0.2501], ["As", "3a", 0, 0, 0], ["S", "3b", 0, 0, 0.5]]}}, "notes_on_the_results": {"notes": ["In a separate calculation of its elastic constants at 0 K, a strain lowered the structure's energy, so it came out mechanically unstable. These values are for it undistorted.", "Through its 3 As and 3 S, Bi shares edges with 12 Bi, and corners with 6 Bi (Bi–As/S–Bi 180°).", "Started from a learned potential's guess instead, DFT relaxes the crystal into another form, with space group R-3m and 25.74 Å³ per atom, which is 7 meV per atom lower, and which the energy above the hull doesn't count.", "Neighbours in that form: Bi has 3 As at 2.96 Å and 3 S at 2.96 Å [BiAs₃S₃ octahedron, angles 86 to 94°]. As has 6 Bi at 2.96 Å. S has 6 Bi at 2.96 Å.", "The other values and the later notes are of the crystal, and not of that form.", "No moments survive from a start with parallel spins."]}, "run_times": {"relaxation_and_ground_state": ["The learned potential PET-MAD, first guess at the structure, which DFT may not use (4 atoms): 17 s on 4 vCPUs (AMD EPYC).", "r²SCAN+rVV10 single point, 6 runs (4 atoms): from 5 s (100 k-points, spin-polarised) to 9 s (392 k-points, spin-polarised, light settings) on 4 vCPUs (AMD EPYC), summing to 42 s.", "r²SCAN+rVV10 relaxation, 4 runs (4 atoms): from 11 s (392 k-points, spin-polarised, 8 steps) to 13 s (2,646 k-points, 6 steps) on 16 vCPUs (AMD EPYC), summing to 49 s.", "r²SCAN+rVV10 relaxation, 3 runs (4 atoms): from 8 s (392 k-points, 2 steps) to 14 s (400 k-points, 6 steps) on 4 vCPUs (AMD EPYC), summing to 32 s.", "r²SCAN+rVV10 single point with band energies (4 atoms, 500 k-points, bands at 213 k-points): 14 s on 4 vCPUs (AMD EPYC).", "r²SCAN+rVV10 single point with density of states (4 atoms, 1,372 k-points): 17 s on 4 vCPUs (AMD EPYC).", "r²SCAN+rVV10+SOC single point with density of states (4 atoms, 1,372 k-points): 12 s on 16 vCPUs (AMD EPYC).", "Together these used 24 vCPU-minutes."]}}